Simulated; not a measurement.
{"film": "amorphous InGaZnO₄ of low density (4.75 g/cm³)", "defect": "an oxygen vacancy", "method": "Plane-wave PAW DFT in VASP 6.6.1, with the potentials In_d, Ga_d_GW, Zn, O and H, at 450 eV, in a periodic amorphous cell of about 72 metal atoms, made self-consistent at the one k-point (¼, ¼, ¼). Each run begins with a rough one in PBEsol, which in a charged cell gives a BRMIX warning, as it starts from neutral atoms. Every run is a single point at a structure that r²SCAN relaxed in our DFT code, in a cell that a learned potential had quenched. A defect's structure is a minimum from a search about one site. It needn't be the lowest there, nor its charge the stable one. The cell has one defect for about 100 O, and a uniform background cancels any charge. Its O are matched to the perfect film's by the least movement, which also names any vacant site, and a distance from the defect is from the nearest of that site and its H. r²SCAN and LAK are meta-GGAs, and HSE06 is a screened hybrid. A quadrupole coupling, as NMR sees it, is C_Q = eQV_zz/h, where V_zz is the largest principal value in size of the electric field gradient at the nucleus, with the atoms at rest and no spin. η is that tensor's asymmetry, from 0 to 1, and near 1 the sign of C_Q means little. Q is 2.85783 for ²H, −25.58 for ¹⁷O, 772 for ¹¹⁵In, 107 for ⁷¹Ga and 122 for ⁶⁷Zn, in mb (Pyykkö, Mol. Phys. 116, 1328, 2018), the last good to 8%. The cores are frozen, so their polarisation is left out. The atoms described are any H, any hydroxyl's O, the nearest metal to any H on metal and, where electrons are trapped, the nearby metal or pair of metals whose spheres gain most s electrons in r²SCAN. Beside an H, those must also match the metals that hold the electrons in our DFT code. If that leaves no O or no metal, the most changed one is added, which is that within 4 Å whose 1s level the defect moves most, up or down. In, Ga and Zn count as bonded to O within 2.65, 2.35 and 2.5 Å, and to H within 2.45, 2.2 and 2.25, and H to O within 1.3.", "film's_making": "The film is modelled by 8 cubic, periodic and stoichiometric cells of 168 atoms, with no surface and no hydrogen of their own. A learned potential cooled each from a melt, at 10 K/ps from 1,900 to 700 K, in a swollen box that it then released, which left it less dense, with wider voids. r²SCAN relaxed the cells to zero pressure, though a cube keeps a shear stress of about 1 GPa, and aged them: it put a vacancy (neutral, and +2) or a proton at each O, or a hydride beside each metal atom, relaxed, undid that and relaxed again, and kept any form that was over 0.04 eV lower with no O–O or metal–metal bond. A wider search can still find lower ones. A sputtered or ALD film isn't made so, and its structure may differ.", "known_errors": "Against PySCF's r²SCAN with all electrons in 11 small molecules, the gradients at In, Ga and Zn were on average 10 to 12% too small with the usual potentials, and 2 to 4% with semicore ones, which free the next s and p shells. With either they were about 4% too small at O, and 3% too large at H. In four cells of amorphous InGaZnO₄, semicore potentials raised In's by 10%, Ga's by 9% and Zn's by 4%. No value here is corrected for that. In five defects' cells with the usual potentials, a cutoff of 600 eV or four k-points moved an element's in r²SCAN by under 1% on average. No larger cell was tried, and no second code has repeated a film.", "lab_check": "Against seven measured couplings of Zn, Ga and O in crystalline oxides and hydroxides, r²SCAN's median miss was 20%, which misses our bar of 15%, LAK's 20% and HSE06's 18%. r²SCAN's were 20 to 26% too small at three Ga, 43% at the one Zn, and up to 17% too large at three O. With semicore potentials, which we tried afterwards, its median miss was 18%. We found none at In or H, or in a film.", "series": "Quadrupole couplings: oxygen vacancies in amorphous InGaZnO₄ of low density (4.75 g/cm³)", "cell": {"name": "cell 7, site 130", "atoms_with_no_defect": "In24 Ga24 Zn24 O96", "side_Å": 13.74, "film's_density_g/cm³": 4.75}, "charge": "0", "metals_about_the_vacant_site_in_the_perfect_film": "In2Ga", "atoms_within_4_Å_of_the_defect_or_described_below,_by_their_numbers_in_this_cell,_xyz_in_Å": "the vacant site: 0.00 0.00 0.00; Ga 39: -0.29 -0.90 1.07; In 20: 0.08 -0.59 -1.92; In 18: 0.89 1.84 0.10; O 120: 1.59 -1.71 0.88; O 112: 0.60 1.50 -1.96; O 87: -2.16 0.35 1.39; O 129: 2.58 1.02 1.07; O 85: -1.26 -2.46 1.30; Ga 45: -1.50 1.97 1.82; O 119: 0.19 -0.81 2.98; Zn 61: 2.14 -0.46 2.25; O 140: 0.17 1.93 2.59; O 107: -1.78 -1.65 -2.16; O 158: -1.00 3.09 0.39; O 139: 0.99 -2.55 -2.00; Ga 34: -3.87 0.30 0.65", "about_this_form": ["A wider search in r²SCAN has since found a lower form at this site and charge."], "nuclei": [{"nucleus": "¹⁷O of atom 87", "is": "the most changed O within 4 Å", "neighbours_(and_how_many_O_each_metal_has)": "Ga at 1.80 Å (4 O), Ga at 1.86 Å (4 O), Ga at 2.27 Å (4 O)", "from_the_defect_Å": 2.59, "in_the_perfect_film": "Ga at 1.84 Å (4 O), Ga at 1.89 Å (4 O), Ga at 1.92 Å (4 O)", "moved_from_there_Å": 0.31, "in_the_perfect_film_in_r²SCAN": {"C_Q_MHz": 5.65, "η": 0.36}, "C_Q_MHz": {"r²SCAN": 5.64, "LAK": 5.17, "HSE06": 5.86}, "η": {"r²SCAN": 0.43, "LAK": 0.46, "HSE06": 0.45}}, {"nucleus": "¹¹⁵In of atom 20", "is": "a metal with a share of the trapped electrons", "neighbours": "O at 2.11, 2.15, 2.15 and 2.17 Å; nearest metal Ga at 3.03 Å", "from_the_defect_Å": 2.01, "in_the_perfect_film": "O at 2.10, 2.11, 2.12, 2.14 and 2.15 Å; nearest metal In at 3.09 Å", "moved_from_there_Å": 0.21, "s_electrons_gained_in_r²SCAN": 0.06, "in_the_perfect_film_in_r²SCAN": {"C_Q_MHz": 273, "η": 0.23}, "C_Q_MHz": {"r²SCAN": 258, "LAK": 255, "HSE06": 275}, "η": {"r²SCAN": 0.32, "LAK": 0.29, "HSE06": 0.31}}, {"nucleus": "⁷¹Ga of atom 39", "is": "a metal with a share of the trapped electrons", "neighbours": "O at 1.85, 1.97, 2.06 and 2.27 Å; nearest metal Zn at 2.74 Å", "from_the_defect_Å": 1.43, "in_the_perfect_film": "O at 1.81, 1.82, 1.87 and 1.89 Å; nearest metal Zn at 2.87 Å", "moved_from_there_Å": 0.7, "s_electrons_gained_in_r²SCAN": 0.06, "in_the_perfect_film_in_r²SCAN": {"C_Q_MHz": -17.0, "η": 0.41}, "C_Q_MHz": {"r²SCAN": -19.4, "LAK": -20.8, "HSE06": -20.4}, "η": {"r²SCAN": 0.64, "LAK": 0.64, "HSE06": 0.63}}], "other_atoms_within_4_Å": {"columns": "the atom (and its neighbours), its distance from the defect in Å, C_Q in MHz in the perfect film in r²SCAN, the same here in r²SCAN, LAK and HSE06, and η here in r²SCAN", "rows": ["In 18 (5 O) 2.05 217 206 202 217 0.84", "O 120 (Ga2Zn, was GaZn2) 2.49 -4.43 -4.73 -4.49 -4.83 0.93", "O 112 (In3) 2.54 4.82 5.25 4.55 5.53 0.45", "O 129 (In2Zn) 2.97 4.22 4.92 4.44 5.11 0.36", "O 85 (InGaZn) 3.06 5.07 5.46 5.04 5.67 0.17", "Ga 45 (4 O) 3.07 12.4 16.5 16.5 17.4 0.90", "O 119 (In2GaZn, was InGaZn) 3.09 -2.90 -3.08 -2.93 -3.24 0.89", "Zn 61 (4 O) 3.14 16.0 26.4 26.9 26.7 0.47", "O 140 (In2GaZn, was InGaZn) 3.23 3.62 3.65 3.51 3.81 0.68", "O 107 (In2Ga) 3.24 5.33 5.22 4.86 5.46 0.39", "O 158 (In2GaZn) 3.27 4.32 4.16 3.87 4.33 0.37", "O 139 (In2Ga) 3.39 4.36 4.40 4.05 4.53 0.88", "Ga 34 (4 O) 3.93 17.1 12.9 12.8 13.3 0.48"]}, "run_times": ["r²SCAN ground state, with core levels and field gradients, in VASP, 2 runs (167 to 168 atoms): 772 to 931 s each on 16 vCPUs (AMD EPYC).", "LAK ground state, with core levels and field gradients, in VASP (167 atoms): 912 s on 16 vCPUs (Intel Xeon).", "HSE06 ground state, with core levels and field gradients, in VASP (167 atoms): 3,276 s on 16 vCPUs (Intel Xeon)."]}